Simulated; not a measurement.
{"material": "AlN with B on 4.17% of the cation sites and Gd on 4.17% of the cation sites, stress-free", "series": ["AlN with 2 B on cation sites and 2 X on cation sites, in a cell of 48 formula units, stress-free: the element X changes", "AlN with 2 X on cation sites and 2 Gd on cation sites, in a cell of 48 formula units, stress-free: the element X changes", "AlN with n B on cation sites and n Gd on cation sites, in a cell of 48 formula units, stress-free: the number n changes"], "method": "Plane-wave PAW DFT in our DFT code, with static nuclei, in a neutral periodic cell of 48 formula units, Al44B2Gd2N48. Structures were searched with the learned potential PET-MAD, which also proposed the steps, and relaxed on r²SCAN+rVV10's forces at the k-point (¼, ¼, ¼). Values in r²SCAN, PBEsol and LDA are each relaxed again in that functional, on its own lattice, and HSE06's are single points on the r²SCAN+rVV10 structures. Energies, gaps and charges are taken on four k-points that include Γ, after a search for lower electronic states, which also tries spin in the main method, and in the others if the gap is narrow. A gap is between the last filled and the first empty level there, a defect's included. The smooth cutoff is centred at 570 eV, or 510 eV in HSE06. The cell's size and c/a are free, and it keeps its hexagonal or cubic shape. The cations are in one fixed quasi-random arrangement. The 4f shell of Gd is held in the core. Coordinations are Hoppe's effective ones, with their weighted bond lengths. The layered structure is the wurtzite's own cell, relaxed with each column's mean buckling held at zero, so it needn't be a minimum. Rock salt and zinc blende have a quasi-random arrangement of their own. Two cells' levels are lined up by the mean electrostatic potential at their N atoms. There is no vibrational, surface or interface energy.", "known_errors": ["The checks against measurements give mean differences, for r²SCAN+rVV10 unless another method is named. Our marks were set beforehand. A value's is in brackets, and changes between compositions or stresses have to be within 50% of their size, with 80% going the right way.", "The lattice constant a, against AlScN and GaScN films: 0.8% off on 13 values (mark 1%); the changes are 31% off; 9 of 9 go the right way. This met our marks.", "The ratio c/a, against AlScN, AlBN, GaScN and ZnMgO films: 0.9% off on 20 values (mark 1.5%); the changes are 33% off; 12 of 12 go the right way. This met our marks.", "The HSE06 gap, against AlScN, AlBN, AlYN and ZnMgO films: 12% off on 13 values (mark 10%); the changes are 39% off; 7 of 8 go the right way. This missed our marks.", "The dopant's share past which rock salt is lower than wurtzite, against where it first appears in films: 33% off on 4 values (mark 25%). This missed our marks. It's 49% against 35 to 40% in AlScN, 37% against 58% in ZnMgO, and 19% against 30% in AlCrN.", "Other dopants weren't checked, nor the effects of vacancies or strain.", "VASP's r²SCAN+rVV10 differs by 1% on 7 energies (of 339 meV per formula unit on average).", "In undoped crystals, on 33 energies (of 350 meV per formula unit on average), the differences from the RPA are 3% for r²SCAN+rVV10, 5% for r²SCAN, 9% for PBEsol, 6% for LDA and 4% for HSE06.", "A doped cell's stress-free phases are searched twice, the second time harder. So a lower form may remain.", "Another quasi-random arrangement of the dopants changed 36 energies between phases by 5% on average, and 27 meV per formula unit at most."], "energy_over_the_wurtzite_phase_meV_per_formula_unit": {"layered hexagonal (held flat)": {"r²SCAN+rVV10": 273.4, "r²SCAN": 281.6, "PBEsol": 236.2, "LDA": 237.1, "HSE06": 271.5, "methods_agree_on_the_sign": "yes"}, "rock salt": {"r²SCAN+rVV10": 376.8, "r²SCAN": 413.3, "PBEsol": 285.4, "LDA": 278.9, "HSE06": 369.2, "methods_agree_on_the_sign": "yes"}, "zinc blende": {"r²SCAN+rVV10": 53.7, "r²SCAN": 54.1, "PBEsol": 50.4, "LDA": 50.9, "HSE06": 58.5, "methods_agree_on_the_sign": "yes"}}, "lowest_of_these": {"r²SCAN+rVV10": "wurtzite", "r²SCAN": "wurtzite", "PBEsol": "wurtzite", "LDA": "wurtzite", "HSE06": "wurtzite"}, "changes": {"from": "AlN, stress-free", "the layered hexagonal (held flat) phase's energy over the wurtzite phase's, in meV per formula unit": {"r²SCAN+rVV10": 56.0, "r²SCAN": 54.2, "PBEsol": 51.5, "LDA": 55.9, "HSE06": 55.6, "methods_agree_on_the_sign": "yes"}, "the rock salt phase's energy over the wurtzite phase's, in meV per formula unit": {"r²SCAN+rVV10": 75.9, "r²SCAN": 71.1, "PBEsol": 76.7, "LDA": 84.9, "HSE06": 78.8, "methods_agree_on_the_sign": "yes"}, "the zinc blende phase's energy over the wurtzite phase's, in meV per formula unit": {"r²SCAN+rVV10": 5.8, "r²SCAN": 5.8, "PBEsol": 5.9, "LDA": 5.8, "HSE06": 6.2, "methods_agree_on_the_sign": "yes"}, "the wurtzite phase's gap, in eV": {"r²SCAN+rVV10": -0.37, "r²SCAN": -0.37, "PBEsol": -0.31, "LDA": -0.37, "HSE06": -0.33, "methods_agree_on_the_sign": "yes"}, "the wurtzite phase's last filled and first empty levels, in eV": {"HSE06": [0.14, -0.19]}}, "phases": {"wurtzite": {"search": "PET-MAD relaxed 51 starts, of which 51 kept this phase, and r²SCAN+rVV10 refined 2.", "r²SCAN+rVV10": {"a_A": 3.112, "c_A": 4.982, "c_over_a": 1.601, "mean_u": 0.3815, "least_and_most_buckling_of_a_column_A": [0.38, 0.77], "volume_per_cation_site_A3": 20.9, "by_element": {"Al": {"coordination": 4.0, "bond_A": 1.892, "bader_charge_e": 2.5}, "B": {"coordination": 3.9, "bond_A": 1.667, "bader_charge_e": 2.18}, "Gd": {"coordination": 4.0, "bond_A": 2.197, "bader_charge_e": 1.86}, "N": {"coordination": 3.8, "bond_A": 1.878, "bader_charge_e": -2.46}}}, "r²SCAN": {"a_A": 3.116, "c_A": 4.989}, "PBEsol": {"a_A": 3.12, "c_A": 4.989}, "LDA": {"a_A": 3.095, "c_A": 4.95}, "gap_eV": {"r²SCAN+rVV10": 4.52, "r²SCAN": 4.53, "PBEsol": 3.8, "LDA": 4.05, "HSE06": 5.3}}, "layered hexagonal (held flat)": {"r²SCAN+rVV10": {"a_A": 3.283, "c_A": 4.265, "c_over_a": 1.299, "mean_u": 0.5, "least_and_most_buckling_of_a_column_A": [0.0, 0.0], "volume_per_cation_site_A3": 19.9, "by_element": {"Al": {"coordination": 4.4, "bond_A": 1.938, "bader_charge_e": 2.52}, "B": {"coordination": 3.0, "bond_A": 1.592, "bader_charge_e": 2.21}, "Gd": {"coordination": 4.8, "bond_A": 2.198, "bader_charge_e": 1.84}, "N": {"coordination": 4.0, "bond_A": 1.905, "bader_charge_e": -2.48}}}, "r²SCAN": {"a_A": 3.285, "c_A": 4.276}, "PBEsol": {"a_A": 3.295, "c_A": 4.259}, "LDA": {"a_A": 3.271, "c_A": 4.215}, "gap_eV": {"r²SCAN+rVV10": 3.27, "r²SCAN": 3.29, "PBEsol": 2.66, "LDA": 2.86, "HSE06": 3.98}, "last_filled_and_first_empty_levels'_shifts_from_the_wurtzite_phase_eV": {"HSE06": [1.28, -0.05]}}, "rock salt": {"search": "PET-MAD relaxed 67 starts, of which 66 kept this phase, and r²SCAN+rVV10 refined 3.", "r²SCAN+rVV10": {"a_A": 4.101, "volume_per_cation_site_A3": 17.24, "by_element": {"Al": {"coordination": 5.7, "bond_A": 2.025, "bader_charge_e": 2.54}, "Gd": {"coordination": 6.0, "bond_A": 2.246, "bader_charge_e": 1.89}, "B": {"coordination": 3.0, "bond_A": 1.49, "bader_charge_e": 2.26}, "N": {"coordination": 5.2, "bond_A": 1.972, "bader_charge_e": -2.5}}}, "r²SCAN": {"a_A": 4.107}, "PBEsol": {"a_A": 4.109}, "LDA": {"a_A": 4.074}, "gap_eV": {"r²SCAN+rVV10": 3.83, "r²SCAN": 3.87, "PBEsol": 3.18, "LDA": 3.16, "HSE06": 4.58}, "last_filled_and_first_empty_levels'_shifts_from_the_wurtzite_phase_eV": {"HSE06": [0.82, 0.1]}}, "zinc blende": {"search": "PET-MAD relaxed 51 starts, of which 51 kept this phase, and r²SCAN+rVV10 refined 2.", "r²SCAN+rVV10": {"a_A": 4.376, "volume_per_cation_site_A3": 20.94, "by_element": {"Al": {"coordination": 4.0, "bond_A": 1.893, "bader_charge_e": 2.49}, "Gd": {"coordination": 4.0, "bond_A": 2.197, "bader_charge_e": 1.84}, "B": {"coordination": 3.9, "bond_A": 1.675, "bader_charge_e": 2.15}, "N": {"coordination": 3.8, "bond_A": 1.88, "bader_charge_e": -2.45}}}, "r²SCAN": {"a_A": 4.381}, "PBEsol": {"a_A": 4.384}, "LDA": {"a_A": 4.35}, "gap_eV": {"r²SCAN+rVV10": 3.46, "r²SCAN": 3.5, "PBEsol": 2.81, "LDA": 2.84, "HSE06": 4.14}, "last_filled_and_first_empty_levels'_shifts_from_the_wurtzite_phase_eV": {"HSE06": [0.13, -1.03]}}}, "r²SCAN+rVV10_structure_of_the_wurtzite_phase": {"cell_A": [[9.337, 0.0, 0.0], [0.0, 10.781, 0.0], [0.0, 0.0, 9.964]], "fractional_positions": {"Al": "0.0016 0.9996 0.9995; 0.1674 0.2467 0.0003; 0.0023 0.1653 0.2506; 0.1637 0.4144 0.2437; 0.0021 0.0003 0.5008; 0.1629 0.2411 0.4996; 0.9996 0.1659 0.7498; 0.1683 0.4133 0.7595; 0.9991 0.5006 0.0005; 0.1654 0.7528 0.0005; 0.0046 0.6695 0.2498; 0.1703 0.9203 0.2538; 0.9976 0.4986 0.4980; 0.1707 0.7606 0.4988; 0.0030 0.6660 0.7498; 0.1701 0.9181 0.7433; 0.3323 0.0013 0.9984; 0.4989 0.2465 0.9942; 0.3315 0.1630 0.2538; 0.5024 0.4042 0.2420; 0.5038 0.2436 0.5030; 0.3338 0.1708 0.7437; 0.3363 0.4984 0.9932; 0.4968 0.7569 0.9949; 0.3294 0.6739 0.2424; 0.4917 0.9250 0.2537; 0.4945 0.7630 0.5082; 0.3358 0.6655 0.7606; 0.4977 0.9228 0.7451; 0.6661 0.0005 0.9999; 0.8350 0.2489 0.0002; 0.6665 0.1651 0.2490; 0.8341 0.4094 0.2485; 0.6645 0.0017 0.5003; 0.8334 0.2495 0.4987; 0.6655 0.1724 0.7507; 0.8320 0.4141 0.7496; 0.6673 0.4922 0.9868; 0.8377 0.7521 0.9942; 0.8376 0.9200 0.2492; 0.6659 0.4931 0.5123; 0.8345 0.7498 0.5094; 0.6615 0.6640 0.7495; 0.8322 0.9188 0.7508", "B": "0.3339 0.0050 0.5047; 0.4968 0.4147 0.7641", "Gd": "0.3376 0.4996 0.5031; 0.6643 0.6608 0.2476", "N": "0.0041 0.0015 0.1913; 0.1682 0.2476 0.1903; 0.9964 0.1631 0.4404; 0.1470 0.4019 0.4307; 0.9999 0.9991 0.6903; 0.1649 0.2509 0.6898; 0.0006 0.1656 0.9400; 0.1650 0.4143 0.9481; 0.9968 0.5018 0.1907; 0.1644 0.7548 0.1901; 0.0027 0.6695 0.4424; 0.1830 0.9313 0.4482; 0.0028 0.4991 0.6899; 0.1713 0.7474 0.6895; 0.0030 0.6657 0.9385; 0.1681 0.9175 0.9351; 0.3295 0.0035 0.1870; 0.4958 0.2406 0.1854; 0.3343 0.1503 0.4493; 0.5229 0.4006 0.4276; 0.3339 0.0048 0.6697; 0.4990 0.2680 0.6967; 0.3319 0.1652 0.9340; 0.5010 0.4109 0.9248; 0.3370 0.5000 0.1924; 0.4805 0.7677 0.1803; 0.3356 0.6913 0.4294; 0.4835 0.9320 0.4488; 0.3507 0.4906 0.7274; 0.4956 0.7534 0.6978; 0.3317 0.6683 0.9469; 0.4987 0.9225 0.9345; 0.6659 0.9983 0.1924; 0.8364 0.2445 0.1910; 0.6692 0.1645 0.4403; 0.8310 0.4185 0.4417; 0.6661 0.0043 0.6901; 0.8340 0.2495 0.6890; 0.6684 0.1668 0.9405; 0.8385 0.4141 0.9367; 0.6673 0.4701 0.1714; 0.8542 0.7611 0.1812; 0.6615 0.6662 0.4738; 0.8327 0.9141 0.4420; 0.6475 0.4888 0.7045; 0.8337 0.7492 0.6986; 0.6655 0.6662 0.9457; 0.8332 0.9193 0.9398"}}, "run_times": ["one phase's search with PET-MAD, and its r²SCAN+rVV10 relaxations in our DFT code, 6 runs (96 atoms): 119 to 262 s each on 8 vCPUs (AMD EPYC 9755, Intel Xeon).", "one route's r²SCAN+rVV10 relaxations and elastic bands in our DFT code, with starts and steps from PET-MAD (96 atoms): 714 s on 8 vCPUs (AMD EPYC 9755).", "r²SCAN+rVV10 single points in our DFT code, with a search for lower electronic states and Bader charges (96 atoms): 650 s on 8 vCPUs (AMD EPYC 9755).", "the phases, bands and saddle relaxed again in r²SCAN, in our DFT code, with steps from PET-MAD (96 atoms): 420 s on 8 vCPUs (AMD EPYC 9755).", "r²SCAN single points in our DFT code, with a search for lower electronic states (96 atoms): 248 s on 8 vCPUs (AMD EPYC 9755).", "the phases, bands and saddle relaxed again in PBEsol, in our DFT code, with steps from PET-MAD (96 atoms): 316 s on 8 vCPUs (AMD EPYC 9755).", "PBEsol single points in our DFT code, with a search for lower electronic states (96 atoms): 154 s on 8 vCPUs (AMD EPYC 9755).", "the phases, bands and saddle relaxed again in LDA, in our DFT code, with steps from PET-MAD (96 atoms): 378 s on 8 vCPUs (AMD EPYC 9755).", "LDA single points in our DFT code, with a search for lower electronic states (96 atoms): 197 s on 8 vCPUs (AMD EPYC 9755).", "HSE06 single points in our DFT code, with a search for lower electronic states (96 atoms): 32 s on one H100."]}